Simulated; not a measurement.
{"formula": "TaMnP", "space_group": "Pnma", "property": "Bader charges", "method": {"name": "r²SCAN, with Bader's analysis of the density", "program": "our DFT code", "known_error": "In our tests on over 100 crystals, our DFT code's and VASP's mean charges of an element differed by 0.01 e in the median, and by about 0.3 e at most, in perchlorates, where our DFT code's match a calculation with all the electrons."}, "notes": ["A Bader charge is not an oxidation state: in a salt it's usually smaller, and in an alloy it also counts how the atoms share the space.", "Our own script averages the atoms' charges, and gives any maximum of the density on a bond between two like atoms of a non-metal or metalloid to those atoms.", "Electrons between the atoms, as in an electride, count as an atom's unless the density has a maximum there.", "The values leave out spin–orbit coupling.", "The remaining notes are on the crystal's structure and ground state.", "r²SCAN can give a metal moments that are too large, or that the real one lacks, and can choose the wrong order."], "structure": {"cell": {"a": 6.187, "b": 3.489, "c": 7.36}, "sites": [["Ta", "4c", 0.033, 0.25, 0.1664], ["Mn", "4c", 0.1399, 0.25, 0.5614], ["P", "4c", 0.2676, 0.25, 0.8673]], "relaxed_in": "r²SCAN", "starting_structure": "a calculated one from the Materials Project"}, "values": {"mean_charges_e": {"Ta": 1.21, "Mn": 0.34, "P": -1.55}, "mean_basin_volumes_Å3": {"Ta": 13.5, "Mn": 10.5, "P": 15.8}}, "ground_state": {"method": "r²SCAN", "program": "our DFT code", "energy_above_hull_meV_per_atom": 0, "magnetic_order": "antiferromagnetic"}, "run_times": {"this_property": ["Our DFT code, r²SCAN single point with Bader charges (12 atoms, 540 k-points, spin-polarised): 33 s on 16 vCPUs (AMD EPYC)."]}}